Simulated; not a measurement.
{"formula": "YbO(OH)", "space_group": "P2_1/m", "property": "magnetic ordering temperature, exchange couplings and magnons", "method": {"name": "r²SCAN fit to collinear orders' energies, with a classical Monte Carlo", "program": "The DFT code and UppASD 6.0.2", "known_error": "Our tests had too few crystals with such spins to give its error."}, "notes": ["These values belong to the calculated collinear order, which may well not be the real one, and another order would have others.", "The couplings are from the energies of collinear orders, with the relaxed crystal held. 34 runs were made, in cells of up to 32 atoms. The k-meshes have 56 to 210 points.", "The Curie–Weiss temperature is much rougher than an ordering temperature, and can have the wrong sign where couplings compete.", "With the same couplings, quantum spins S would have mean-field and Curie–Weiss temperatures (S + 1)/S times as large as these classical ones.", "The remaining notes are on the crystal's structure and ground state.", "r²SCAN binds trivalent Yb too weakly, by about 0.6 eV for each Yb atom beyond its usual error, and divalent YbCl₂ by 0.4, in our tests against measurement. It also puts Yb's filled 4f levels too high, which narrows the gap of a compound of divalent Yb or closes it.", "Beside the open 4f shell of trivalent Ce, Eu or Yb, the gap in r²SCAN usually opens at the 4f levels, and was 4 to 8 times too narrow in our tests on five oxides.", "With spin–orbit coupling a gap in r²SCAN is usually too narrow, so it needn't be nearer the real one than the gap without.", "r²SCAN can choose the wrong magnetic order, or give one to a crystal that really has none."], "caution": "The crystal's structure or ground state is in some doubt; see the notes after the results.", "values": {"neel_temperature_K": null}, "structure": {"cell": {"a": 4.26, "b": 3.563, "c": 5.839, "beta": 109.07}, "sites": [["Yb", "2e", 0.1696, 0.25, 0.3116], ["O", "2e", 0.7335, 0.25, 0.4453], ["O", "2e", 0.7512, 0.25, 0.9365], ["H", "2e", 0.5186, 0.25, 0.9188]], "relaxed_in": "r²SCAN", "starting_structure": "a calculated one from the Materials Project"}, "ground_state": {"method": "r²SCAN", "program": "dft", "energy_above_hull_meV_per_atom": 0, "magnetic_order": "antiferromagnetic", "kind_of_order_is_decided_in_this_method": false}, "notes_on_the_results": {"notes": ["Because of the f moments of Yb, none of the figures below is given as a value.", "They are fitted to E = −Σ J e·e over pairs of unit vectors, so a positive J favours parallel spins. There are 16 couplings, out to 7.0 Å, which take in those of longer bonds. Of the couplings, 3 are too small to tell from none, and taken as none. The fit misses the energies by 0.01 meV per spin, where those energies span 2.3 meV per spin. The spins are Yb 1.0 μB, by the orders' net moments. Spin–orbit coupling is left out, and the functional describes the f moments of Yb badly, so what follows may be far from the truth.", "The chief couplings in meV, each with the first atom's number of such neighbours and how their spins lie: Yb–Yb +0.13 (2 at 3.45 Å, parallel), +0.58 (2 at 3.49 Å, parallel), +0.20 (2 at 3.56 Å, parallel), −0.24 (2 at 3.88 Å, opposed), +0.23 (2 at 4.26 Å, parallel), +0.05 (4 at 5.55 Å, parallel), +0.01 (2 at 5.57 Å, opposed), −0.04 (2 at 5.84 Å, opposed), +0.02 (2 at 6.11 Å, parallel), +0.01 (2 at 6.13 Å, parallel), 0.00 (4 at 6.84 Å, opposed), −0.01 (2 at 6.92 Å, parallel), 0.00 (4 at 6.98 Å, opposed).", "All of one atom's couplings add up to: Yb +3.07 meV. In such a sum each counts as positive where it favours this order. In the model, parallel spins lie 0.54 meV per spin above this order, with the structure held.", "In the model this order is stable against every small turn, so no spiral, canting or other order lies lower.", "In a classical Monte Carlo (UppASD) it orders at 9.0 K, against 12 K in mean field. The Curie–Weiss temperature is +7.7 K.", "Magnons, by UppASD's linear spin-wave theory without anisotropy: their band is 8.4 meV wide, and long waves travel at 0.94 km/s in the fastest direction and 0.75 in the slowest.", "The remaining notes are on the crystal's structure and ground state.", "Learned potentials relaxed some other structures of this formula and put them higher, and DFT didn't calculate them, so one may still be lower.", "The magnetic order is undecided, since the lowest states are too close to rank with confidence."]}, "run_times": {"this_property": ["r²SCAN single point, 32 runs (spin-polarised): from 15 s (16 atoms, 120 k-points) to 3.2 min (32 atoms, 60 k-points) on 16 vCPUs (AMD EPYC), summing to 31 min.", "r²SCAN single point, 2 runs (8 atoms, 210 k-points, spin-polarised): 50 to 64 s each on 4 vCPUs (AMD EPYC).", "UppASD, classical Heisenberg Monte Carlo temperature scan with the model's ground state and spin waves (4 spins and 64 couplings per cell, supercells of some thousands of spins): 21 s on 16 vCPUs (AMD EPYC).", "Together these used 8.5 vCPU-hours."]}}